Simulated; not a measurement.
{"formula": "Ca2Cu4GaSi3", "space_group": "P-4m2", "property": "relaxed structure and formation energy", "method": {"name": "r²SCAN", "program": "dft", "known_error": "On alloys and other crystals with few anions or none in our tests, it missed measured formation enthalpies by 0.05 eV per atom and volumes by 1.5% on average. Its competing phases and elements may have used any of our builds. Put on one zero, their energies agreed within 0.13 meV per atom in nine of ten, but about one magnetic run in fifty ended in another state."}, "notes": ["A learned potential took the relaxation's first steps, and DFT finished it. No distortion of lower symmetry was looked for, except any that an order of spins or orbitals brings, so the crystal may be unstable against one.", "The hull is built from a list of measured and predicted phases of these elements, in the same method. Most of those were relaxed by a learned potential and then loosely by DFT, which in a few left the potential's cell as it was.", "In our tests the cohesive energies of 22 transition metals missed by 0.4 eV per atom on average, and a compound carries its elements' errors in proportion.", "The states at the Fermi level are averaged over about 0.1 eV.", "A label such as Cu1 counts that element's sites, in the structure's order.", "The formation energy is relative to fcc Ca, fcc Cu, α-Ga and diamond Si.", "Our list of phases has no other structure of this formula, so none was compared."], "values": {"formation_energy_eV_per_atom": -0.384, "energy_above_hull_meV_per_atom": 30, "cohesive_energy_eV_per_atom": 4.04, "band_gap_eV": 0.0, "states_at_fermi_level_per_eV_per_atom": 0.36, "unenhanced_sommerfeld_coefficient_mJ_per_K2_per_mol_of_atoms": 0.84, "density_g_per_cm3": 4.99, "volume_Å3_per_atom": 16.25, "magnetic_order": "none", "dimensions_of_bonding": 3, "is_polar": false, "nearest_neighbours_Å": {"Cu–Si": 2.36, "Cu–Ga": 2.44, "Ca–Si": 3.07}, "neighbours": {"Ca": "6 Si (4 at 3.07 and 2 at 3.27 Å), 8 Cu (4 at 3.08 and 4 at 3.17 Å) and 2 Ga at 3.27 Å [1 more Si at 3.75 Å]", "Cu1 and Cu2": "4 Si at 2.39 Å, 4 Cu at 2.84 Å and 4 Ca at 3.17 Å", "Cu3": "3 Si (1 at 2.36 and 2 at 2.44 Å), 2 Ga at 2.44 Å and 4 Ca at 3.08 Å", "Ga": "4 Cu at 2.44 Å, 4 Si at 2.84 Å and 4 Ca at 3.27 Å [distorted cuboctahedron]", "Si1": "4 Cu at 2.44 Å, 4 Ga at 2.84 Å and 4 Ca at 3.27 Å [distorted cuboctahedron]", "Si2": "5 Cu (1 at 2.36 and 4 at 2.39 Å) and 4 Ca at 3.07 Å"}, "shortest_distances_of_other_pairs_Å": {"Si–Si": 3.84}, "lowest_mixture_of_other_formulas": [{"formula": "CaCu2Si2", "space_group": "I4/mmm", "share_of_atoms": 0.75, "formation_energy_eV_per_atom": -0.432, "structure_is_from": "the Materials Project"}, {"formula": "CaGa2", "space_group": "P6_3/mmc", "share_of_atoms": 0.15, "formation_energy_eV_per_atom": -0.601, "structure_is_from": "the Materials Project"}, {"formula": "Cu", "share_of_atoms": 0.1}], "energy_above_that_mixture_meV_per_atom": 30}, "structure": {"cell": {"a": 4.016, "c": 10.077}, "sites": [["Ca", "2g", 0, 0.5, 0.244], ["Cu", "1a", 0, 0, 0], ["Cu", "1b", 0.5, 0.5, 0], ["Cu", "2g", 0, 0.5, 0.6378], ["Ga", "1c", 0.5, 0.5, 0.5], ["Si", "1d", 0, 0, 0.5], ["Si", "2g", 0, 0.5, 0.872]], "relaxed_in": "r²SCAN", "before_relaxation": {"source": "a calculated one from the Alexandria database", "space_group": "P-4m2", "cell": {"a": 4.055, "c": 10.144}, "sites": [["Ca", "2g", 0, 0.5, 0.2427], ["Cu", "1a", 0, 0, 0], ["Cu", "1b", 0.5, 0.5, 0], ["Cu", "2g", 0, 0.5, 0.6392], ["Ga", "1c", 0.5, 0.5, 0.5], ["Si", "1d", 0, 0, 0.5], ["Si", "2g", 0, 0.5, 0.8722]]}}, "notes_on_the_results": {"notes": ["No lower state came from starting with parallel spins."]}, "run_times": {"relaxation_and_ground_state": ["The learned potential PET-MAD, first guess at the structure, which DFT may not use (10 atoms): 11 s on 4 vCPUs (AMD EPYC).", "r²SCAN single point, 5 runs (10 atoms): from 12 s (64 k-points, spin-polarised) to 42 s (576 k-points) on 4 vCPUs (Intel Xeon), summing to 1.9 min.", "r²SCAN relaxation, 2 runs (10 atoms): 14 s (256 k-points, 4 steps) and 19 s (576 k-points, 5 steps) on 16 vCPUs (Intel Xeon).", "r²SCAN single point with band energies (10 atoms, 294 k-points, bands at 148 k-points): 10 s on 16 vCPUs (AMD EPYC).", "Together these used 20 vCPU-minutes."]}}